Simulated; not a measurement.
{"formula": "HfNiBi", "space_group": "Pmma", "property": "one free layer's structure and bands, and the energy to peel it off the crystal", "method": {"name": "r²SCAN+rVV10", "program": "dft", "known_error": "In our tests its exfoliation energies lay within the wide scatter of measurements for three crystals and 35% under the one measurement for a fourth, and of gapless layers only graphene has been compared, whose work function it put 0.3 eV too low."}, "notes": ["The layer's values leave out spin–orbit coupling.", "The layer was relaxed with about 14 Å of vacuum between its images, keeping its symmetry, and wasn't tested for distortions or unstable vibrations. Its cell is converged to about 0.3% by its stress, with any steps made between relaxations in fixed cells.", "The space group and the ground state are the bulk crystal's, as are the sizes of the errors in the later notes, though their warnings about the method hold for the layer too."], "caution": "Some of these results are doubtful; see the notes after them.", "structure": {"free_layer": {"layer_group_in_its_standard_setting": "pmma", "cell": {"a": 3.241, "b": 4.002, "gamma": 90.0}, "columns": ["element", "x", "y", "height_Å"], "atoms": [["Hf", 0.0, 0.75, -1.389], ["Hf", 0.0, 0.25, 1.389], ["Ni", 0.5, 0.25, -0.703], ["Ni", 0.5, 0.75, 0.703], ["Bi", 0.5, 0.25, -3.393], ["Bi", 0.5, 0.75, 3.393]], "relaxed_in": "r²SCAN+rVV10"}, "bulk_crystal": {"cell": {"a": 4.009, "b": 3.237, "c": 10.079}, "sites": [["Hf", "2e", 0.25, 0, 0.1374], ["Ni", "2f", 0.25, 0.5, 0.9305], ["Bi", "2f", 0.25, 0.5, 0.6621]], "relaxed_in": "r²SCAN+rVV10", "starting_structure": "a calculated one from the Alexandria database"}}, "values": {"exfoliation_energy_meV_per_Å2": 28.3, "exfoliation_energy_meV_per_atom": 61, "exfoliation_energy_from_a_better_stacking_meV_per_Å2": 29.5, "layer_band_gap_eV": 0.0, "layer_states_at_fermi_level_per_eV_per_atom": 0.49, "layer_work_function_eV": 4.2, "layer_magnetic_order": "none", "layer_thickness_between_outermost_nuclei_Å": 6.79, "layer_strain_when_freed_percent": {"least": -0.2, "greatest": 0.1}, "layer_spacing_in_the_crystal_Å": 10.08, "shortest_contact_between_layers_Å": 3.83}, "ground_state": {"method": "r²SCAN+rVV10", "program": "dft", "energy_above_hull_meV_per_atom": 0, "magnetic_order": "none"}, "notes_on_the_results": {"notes": ["By an estimate from runs of rigid layers, the crystal would gain 1.2 meV/Å² by sliding its layers to another stacking.", "The shortest contact between the crystal's layers is Bi–Bi, which may be partly a chemical bond, unlike those in the van der Waals crystals of our tests."]}, "run_times": {"this_property": ["r²SCAN+rVV10 single point, 17 runs (6 atoms): from 11 s to 50 s (both of those: 1,666 k-points) on 16 vCPUs (AMD EPYC), summing to 6.9 min.", "r²SCAN+rVV10 single point, 2 runs (6 atoms, 238 k-points, cell with vacuum): 27 to 29 s each on 4 vCPUs (AMD EPYC).", "r²SCAN+rVV10 relaxation in a fixed cell, 4 runs (6 atoms, 238 k-points, cell with vacuum): from 8 s to 16 s (both of those: 4 steps) on 16 vCPUs (AMD EPYC), summing to 46 s.", "r²SCAN+rVV10 single point with band energies (6 atoms, 238 k-points, bands at 186 k-points, cell with vacuum): 9 s on 16 vCPUs (AMD EPYC).", "Together these used 2.2 vCPU-hours."]}}